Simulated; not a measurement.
{"formula": "Li3Ce2AgSe6", "space_group": "C2/m", "property": "band gap", "method": {"name": "HSE06, without phonons or spin–orbit coupling, but for the values that name the coupling", "program": "dft", "known_error": "In our three tests on gaps that end in an empty f level, HSE06 without spin–orbit coupling lay 0 to 1.1 eV above the measured optical gap."}, "notes": ["HSE06's band edges were sought on its k-mesh, at points where the ground state's bands lie at or near their edges, and where its own levels pointed to a narrower gap. So a place that symmetry doesn't fix is usually taken from those bands, and is only rough.", "Coordinates of k are in the reciprocal axes of the conventional cell.", "The remaining notes are on the crystal's structure and ground state.", "r²SCAN leaves the 4f electron of trivalent Ce at the Fermi level, which can make an insulator a metal. A partly filled 4f shell has several states in r²SCAN, and a calculation can end in one that is up to 0.1 eV per atom above the lowest."], "caution": "The crystal's structure or ground state is in some doubt; see the notes after the results.", "values": {"band_gap_eV": 1.36, "gap_type": "indirect", "valence_top_at": "zone-boundary point k = (0, 1, 0)", "conduction_bottom_at": "near k = (0.15, 0.02, 0.27)", "least_direct_gap_eV": 1.44, "least_direct_gap_at": "zone-boundary point k = (0, 1, 0)", "band_gap_with_spin_orbit_eV": 1.3}, "structure": {"cell": {"a": 7.065, "b": 12.192, "c": 6.888, "beta": 110.14}, "sites": [["Li", "2a", 0, 0, 0], ["Li", "4g", 0, 0.3367, 0], ["Ag", "2d", 0, 0.5, 0.5], ["Ce", "4h", 0, 0.1669, 0.5], ["Se", "4i", 0.2435, 0, 0.759], ["Se", "8j", 0.2441, 0.1705, 0.246]], "relaxed_in": "r²SCAN", "starting_structure": "a calculated one from the Alexandria database"}, "ground_state": {"method": "r²SCAN", "program": "dft", "energy_above_hull_meV_per_atom": 41, "band_gap_eV": 0.67, "magnetic_order": "none"}, "notes_on_the_results": {"notes": ["The gap with spin–orbit coupling is HSE06's, less the 0.06 eV that the coupling takes from the gap in r²SCAN on this structure.", "The remaining notes are on the crystal's structure and ground state.", "Its Ce comes out tetravalent, with no moment, which is doubtful in a compound without N, O, F or Cl: in our tests Ce was trivalent in all 30 such compounds that had a gap and a measured structure, though most of their formulas ask for that. So the real crystal, if it exists, may have moments on Ce, and then a narrower gap or none, whatever the method's usual error."]}, "run_times": {"this_property": ["HSE06 single point with band energies (12 atoms, 4×4×4 k-mesh, bands at 3 k-points): 1.9 min on 16 vCPUs (AMD EPYC).", "r²SCAN+SOC single point with band energies (12 atoms, 4×4×4 k-mesh, with a search for the band edges over many further k-points): 21 s on 16 vCPUs (Intel Xeon).", "Together these used 36 vCPU-minutes.", "Of these, the runs added for a study of the band edges with spin–orbit coupling (methods run: r²SCAN+SOC) used 5.6 vCPU-minutes.", "A calculation may also rest on runs that weren't added for it."]}}